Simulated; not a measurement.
{"formula": "KPbAcCl6", "space_group": "P4_2nm", "property": "Bader charges", "method": {"name": "r²SCAN+rVV10, with Bader's analysis of the density", "program": "our DFT code", "known_error": "In our tests on over 100 crystals, our DFT code's and VASP's mean charges of an element differed by 0.01 e in the median, and by about 0.3 e at most, in perchlorates, where our DFT code's match a calculation with all the electrons."}, "notes": ["A Bader charge is not an oxidation state: in a salt it's usually smaller, and in an alloy it also counts how the atoms share the space.", "Our own script averages the atoms' charges, and gives any maximum of the density on a bond between two like atoms of a non-metal or metalloid to those atoms.", "The values leave out spin–orbit coupling.", "The remaining notes are on the crystal's structure and ground state.", "Without spin–orbit coupling, the gap in r²SCAN+rVV10 of a halide of Tl or Pb is typically about 10% too narrow.", "With spin–orbit coupling a gap in r²SCAN+rVV10 is usually too narrow, so it needn't be nearer the real one than the gap without."], "structure": {"cell": {"a": 6.812, "c": 13.615}, "sites": [["K", "2a", 0, 0, 0], ["Pb", "2a", 0, 0, 0.3337], ["Ac", "2a", 0, 0, 0.6661], ["Cl", "4c", 0.187, 0.187, 0.5001], ["Cl", "4c", 0.2014, 0.2014, 0.8231], ["Cl", "4c", 0.2009, 0.2009, 0.1755]], "relaxed_in": "r²SCAN+rVV10", "starting_structure": "a calculated one from the Alexandria database"}, "values": {"mean_charges_e": {"K": 0.86, "Pb": 1.37, "Ac": 2.28, "Cl": -0.75}, "mean_basin_volumes_Å3": {"K": 21.0, "Pb": 24.6, "Ac": 25.1, "Cl": 37.8}}, "ground_state": {"method": "r²SCAN+rVV10", "program": "our DFT code", "energy_above_hull_meV_per_atom": 128, "magnetic_order": "none"}, "notes_on_the_results": {"notes": ["The basins leave out 6% of the cell, where the density is under 0.001 electrons per bohr³."]}, "run_times": {"this_property": ["Our DFT code, r²SCAN+rVV10 single point with Bader charges (18 atoms, 64 k-points): 1.7 min on 4 vCPUs (Intel Xeon)."]}}